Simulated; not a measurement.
{"property": "core-level binding energies and their shifts (XPS)", "surface": "bare cubic TaN(100), distorted", "species": "W(NtBu)2(NMe2)2 (bis(tert-butylimido)bis(dimethylamido)tungsten), after a reaction on the surface. It is split into C10H24N3W (bonded to the surface's N and Ta) and C2H6N (bonded to the surface's Ta). Within the adsorbate 1 W–N bond opened.", "structure_from": "r²SCAN+rVV10 in our DFT code relaxed it, after a search with a learned potential. That search was for the whole adsorbate and met this product on the way, so other products may lie lower, and the barrier to it wasn't calculated. In that functional it lies at -5.26 eV from the clean slab and the free adsorbate.", "series": ["Core levels of the products of the adsorption of compounds of W on bare cubic TaN(100), distorted, changing the ligands"], "slab": "The slab was cut from the bulk crystal, with 3 atomic layers. The lowest is held at the bulk's places. The best arrangements from annealing with the learned potential PET-MAD-S were at most 0.01 eV lower in DFT. Here its cell has 48 Ta, 52 N, W, 12 C and 30 H in all, on 1.54 nm², which makes 0.65 of the added species per nm². Real cubic TaN has vacancies. This perfect, thin slab distorts, which lifts one top N in four and lowers the energy by about 0.17 eV for each top Ta. That pattern is this cell's, not a measured one, and an adsorbate can change it. The clean face is metastable, as a rearranged form of a slab of 64 atoms lies about 0.9 eV lower in r²SCAN+rVV10.", "definition": "A binding energy is the energy that takes one electron out of that atom's core shell, with the other electrons relaxed and the nuclei held, as in the main line of an X-ray photoelectron spectrum (XPS). It counts from the Fermi level. For a shift from a gas, the clean face's work function is added. A shift is this line less the other, so that a positive one is a higher binding energy. Its initial-state part is the change in the depth of the shell's Kohn–Sham level without a hole, and its final-state part is the rest, which is negative where the hole is better screened. Satellites, multiplets and vibrations are left out.", "method": "Plane-wave PAW DFT in VASP 6.6.1, in r²SCAN, RPBE and PBEsol, all on that one structure, with a cutoff of 450 eV, real-space projectors, Gaussian smearing of 0.15 eV, a Γ-centred 3×3 mesh, and the Coulomb kernel cut off across the vacuum. The PAW files are Ta_pv, N_GW, W_sv_GW, C and H. Each energy is the difference of two self-consistent total energies, with and without the hole (ΔSCF). The hole is spherical and has no spin, and the rest of the core is frozen. The runs have no spin. The electron goes to the Fermi level. Our own classical correction, for a charge and its mirror image with the calculated dipole, takes out the repulsion of the hole's periodic images. Charges are Bader's, from critic2, and count the hole's own. They're only a rough guide to a shift, since a hole makes its atom's basin swell, and the border between two atoms of one element moves easily. So a species' gain of Bader electrons overstates what the hole draws from the slab, most of all where its atom is bonded to the surface. A bond here is a distance within about 0.4 Å of the sum of two covalent radii.", "scale": "The calculation gives only differences, so each functional is made to match one measured line of each element, which no shift depends on: W 4f7/2 at 31.4 eV from the Fermi level in tungsten (as given by the X-Ray Data Booklet); N 1s at 405.52 eV in NH3 gas (as given by Jana and Herbert, 2023); C 1s at 290.84 eV in CH4 gas (as given by Wang and Chong, 2025); Ta 4f7/2 at 21.6 eV from the Fermi level in tantalum (as given by the X-Ray Data Booklet).", "known_errors": "Our lab check was on faces of metals, clean and with atoms or small molecules. r²SCAN missed 19 measured shifts of the substrate's own top atoms by 0.07 eV on average, or 20% of their mean size (RPBE by 0.06 eV and PBEsol by 0.06 eV), and by 0.1 at most, and had the right sign in 15 of the 15 of 0.2 eV or more. It missed 34 binding energies by 0.20 eV on average, or 0.05% (RPBE by 0.26 eV and PBEsol by 0.27 eV), and by 0.7 at most. In a change of those from one species or surface to another it missed by 0.29 eV, or 23% of the changes' mean size. That met our own marks. It had no case like this one, with such a species on this sort of substrate, so these values' errors may be larger. A transition metal's own line in a compound is less sure: r²SCAN missed 6 measured shifts of Ti, Cr, Fe and Co between gases by 0.45 eV on average, or 18% (HSE06 by 0.30 eV). The scale of W and Ta is set in a metallic crystal, and carries over to other materials less well. On such scales r²SCAN's binding energies of gases were off from measurements by -0.1 to +0.1 eV for Sn, -1.2 to -0.3 eV for Ti, -1.1 to -0.3 eV for Cr, +0.3 to +0.4 eV for Fe and +0.2 to +0.9 eV for Co (at most 0.3%), and no other element was tested. A distance between such a line and another element's has that error too, and shifts between like compounds should be surer. On the molecules by which we chose the PAW files, r²SCAN's shifts differed on average from those of all-electron PySCF, whose whole core relaxes, by 0.07 eV for W (1%; 4 molecules; 0.03 eV in the final-state part alone), 0.04 eV for N (1%; 8 molecules; 0.02 eV in the final-state part alone), 0.05 eV for C (1%; 10 molecules; 0.03 eV in the final-state part alone) and 0.19 eV for Ta (6%; 3 molecules; 0.07 eV in the final-state part alone). In tests on Al, Cu or Ru, a line moved by 0.02 eV on average and 0.07 at most with the holes twice as far apart, at the same coverage (6 holes, in PBEsol); by 0.01 eV on average and 0.02 at most with a finer k-mesh (6 holes, in PBEsol); by 0.04 eV on average and 0.14 at most with a cutoff of 600 eV and exact projectors (6 holes, in r²SCAN). At the top of a tall species the holes' distance moved one by 0.11 eV. No thicker slab of a metal was tested. No shift of a surface species from a free molecule was checked against measurements, and such a one also has the error of the face's vacuum level. The lines are for this coverage, and include the field of the species in the other cells. In three PBEsol tests outside metals, a quarter of the coverage moved a line by 0.14 to 0.37 eV, or 14 to 27% of the species' change to the vacuum level. A line also depends on its structure: bonds 0.02 Å shorter moved one molecule's Hf 4f by 0.22 eV.", "substrate": {"about": "Its own lines are of a hole in a supercell of 128 atoms of the bulk crystal, at the slab's calculated lattice. The scales' crystals have lattices of their own, so even a pure metal's line can differ a little from the one that sets its scale.", "doubt": "Ta's levels in the clean slab's middle lie 0.8 eV higher than the bulk's, from the Fermi level in r²SCAN. So the slab is probably too thin, or too distorted, and its lines and shifts may be off by as much.", "binding_energy_eV": {"Ta 4f7/2": {"r²SCAN": 24.02, "RPBE": 23.92, "PBEsol": 23.89}, "N 1s": {"r²SCAN": 398.42, "RPBE": 398.45, "PBEsol": 398.64}}, "clean_face's_work_function_eV": {"r²SCAN": 3.28, "RPBE": 3.18, "PBEsol": 3.49}, "work_function_with_the_species_in_r²SCAN_eV": 2.67}, "lines": [{"line": "W 4f7/2", "atom": "W1", "which_is": "W in C12H30N4W, bonded to 4 N, and to N of the surface", "atoms_like_it_with_itself": 1, "bond_lengths_ang": {"N": [1.98, 1.98, 2.09, 2.54], "surface N": [2.22]}, "height_over_the_clean_face's_outermost_heavy_atom_ang": 1.6, "binding_energy_eV": {"r²SCAN": 32.54, "RPBE": 32.44, "PBEsol": 32.4}, "shifts": [{"from": "free W(NtBu)2(NMe2)2's W bonded to 4 N", "eV": {"r²SCAN": -2.33, "RPBE": -2.24, "PBEsol": -1.97}, "initial-state_part_in_r²SCAN_eV": 0.28, "final-state_part_in_r²SCAN_eV": -2.61}], "in_r²SCAN": {"bader_charge_without_and_with_the_hole_e": [1.6, 1.24], "species'_gain_of_bader_electrons_with_the_hole": 1.07, "correction_for_the_hole's_images_already_included_eV": 0.0}}, {"line": "N 1s", "atom": "N2", "which_is": "N in C12H30N4W, bonded to 2 C and W, and to Ta of the surface", "atoms_like_it_with_itself": 1, "bond_lengths_ang": {"C": [1.46, 1.47], "W": [2.54], "surface Ta": [2.18]}, "height_over_the_clean_face's_outermost_heavy_atom_ang": 1.6, "binding_energy_eV": {"r²SCAN": 398.76, "RPBE": 398.75, "PBEsol": 398.87}, "shifts": [{"from": "the substrate's own line", "eV": {"r²SCAN": 0.33, "RPBE": 0.3, "PBEsol": 0.23}, "initial-state_part_in_r²SCAN_eV": -0.77, "final-state_part_in_r²SCAN_eV": 1.1}, {"from": "free W(NtBu)2(NMe2)2's N bonded to 2 C and W", "eV": {"r²SCAN": -1.29, "RPBE": -1.33, "PBEsol": -1.14}, "initial-state_part_in_r²SCAN_eV": 0.51, "final-state_part_in_r²SCAN_eV": -1.8}], "in_r²SCAN": {"bader_charge_without_and_with_the_hole_e": [-1.24, -1.18], "species'_gain_of_bader_electrons_with_the_hole": 0.59, "correction_for_the_hole's_images_already_included_eV": -0.01}}, {"line": "C 1s", "atom": "C3", "which_is": "C in C12H30N4W, bonded to 3 H and N", "atoms_like_it_with_itself": 4, "bond_lengths_ang": {"H": [1.09, 1.09, 1.11], "N": [1.46]}, "height_over_the_clean_face's_outermost_heavy_atom_ang": 2.2, "binding_energy_eV": {"r²SCAN": 285.9, "RPBE": 285.81, "PBEsol": 285.73}, "shifts": [{"from": "free W(NtBu)2(NMe2)2's C bonded to 3 H and N", "eV": {"r²SCAN": -1.69, "RPBE": -1.79, "PBEsol": -1.62}, "initial-state_part_in_r²SCAN_eV": 0.41, "final-state_part_in_r²SCAN_eV": -2.1}], "in_r²SCAN": {"bader_charge_without_and_with_the_hole_e": [0.32, -0.78], "species'_gain_of_bader_electrons_with_the_hole": 0.55, "range_of_the_like_atoms'_initial-state_shifts_from_this_one_eV": [-0.1, 0.21], "correction_for_the_hole's_images_already_included_eV": -0.01}}, {"line": "N 1s", "atom": "N4", "which_is": "N in C12H30N4W, bonded to C and W, and to Ta of the surface", "atoms_like_it_with_itself": 2, "bond_lengths_ang": {"C": [1.48], "W": [2.09], "surface Ta": [1.93]}, "height_over_the_clean_face's_outermost_heavy_atom_ang": 1.6, "binding_energy_eV": {"r²SCAN": 397.68, "RPBE": 397.67, "PBEsol": 397.83}, "shifts": [{"from": "the substrate's own line", "eV": {"r²SCAN": -0.75, "RPBE": -0.78, "PBEsol": -0.81}, "initial-state_part_in_r²SCAN_eV": -1.13, "final-state_part_in_r²SCAN_eV": 0.38}, {"from": "free W(NtBu)2(NMe2)2's N bonded to C and W", "eV": {"r²SCAN": -1.11, "RPBE": -1.12, "PBEsol": -0.95}, "initial-state_part_in_r²SCAN_eV": 0.83, "final-state_part_in_r²SCAN_eV": -1.94}], "in_r²SCAN": {"bader_charge_without_and_with_the_hole_e": [-1.31, -1.22], "species'_gain_of_bader_electrons_with_the_hole": 0.78, "correction_for_the_hole's_images_already_included_eV": -0.01}}, {"line": "N 1s", "atom": "N5", "which_is": "N in C12H30N4W, bonded to 2 C and W", "atoms_like_it_with_itself": 1, "bond_lengths_ang": {"C": [1.45, 1.45], "W": [1.98]}, "height_over_the_clean_face's_outermost_heavy_atom_ang": 3.0, "doubt": "With a hole in every cell the work function is under 2 eV, so the species probably draws too many electrons. In one such test, putting the holes twice as far apart cut those by 30%, and the line by 0.11 eV.", "binding_energy_eV": {"r²SCAN": 398.81, "RPBE": 398.82, "PBEsol": 398.94}, "shifts": [{"from": "the substrate's own line", "eV": {"r²SCAN": 0.39, "RPBE": 0.37, "PBEsol": 0.3}, "initial-state_part_in_r²SCAN_eV": -0.72, "final-state_part_in_r²SCAN_eV": 1.11}, {"from": "free W(NtBu)2(NMe2)2's N bonded to 2 C and W", "eV": {"r²SCAN": -1.23, "RPBE": -1.26, "PBEsol": -1.07}, "initial-state_part_in_r²SCAN_eV": 0.56, "final-state_part_in_r²SCAN_eV": -1.79}], "in_r²SCAN": {"bader_charge_without_and_with_the_hole_e": [-1.23, -1.18], "species'_gain_of_bader_electrons_with_the_hole": 0.72, "correction_for_the_hole's_images_already_included_eV": -0.04}}, {"line": "C 1s", "atom": "C6", "which_is": "C in C12H30N4W, bonded to N and 3 C", "atoms_like_it_with_itself": 2, "bond_lengths_ang": {"N": [1.48], "C": [1.53, 1.54, 1.54]}, "height_over_the_clean_face's_outermost_heavy_atom_ang": 2.7, "doubt": "With a hole in every cell the work function is under 2 eV, so the species probably draws too many electrons. In one such test, putting the holes twice as far apart cut those by 30%, and the line by 0.11 eV.", "binding_energy_eV": {"r²SCAN": 286.69, "RPBE": 286.64, "PBEsol": 286.67}, "shifts": [{"from": "free W(NtBu)2(NMe2)2's C bonded to N and 3 C", "eV": {"r²SCAN": -1.02, "RPBE": -1.09, "PBEsol": -0.95}, "initial-state_part_in_r²SCAN_eV": 0.67, "final-state_part_in_r²SCAN_eV": -1.69}], "in_r²SCAN": {"bader_charge_without_and_with_the_hole_e": [0.42, -0.65], "species'_gain_of_bader_electrons_with_the_hole": 0.59, "range_of_the_like_atoms'_initial-state_shifts_from_this_one_eV": [0.0, 0.06], "correction_for_the_hole's_images_already_included_eV": -0.04}}, {"line": "C 1s", "atom": "C7", "which_is": "C in C12H30N4W, bonded to 3 H and C", "atoms_like_it_with_itself": 6, "bond_lengths_ang": {"H": [1.09, 1.09, 1.09], "C": [1.53]}, "height_over_the_clean_face's_outermost_heavy_atom_ang": 2.7, "doubt": "With a hole in every cell the work function is under 2 eV, so the species probably draws too many electrons. In one such test, putting the holes twice as far apart cut those by 30%, and the line by 0.11 eV.", "binding_energy_eV": {"r²SCAN": 285.49, "RPBE": 285.44, "PBEsol": 285.33}, "shifts": [{"from": "free W(NtBu)2(NMe2)2's C bonded to 3 H and C", "eV": {"r²SCAN": -1.08, "RPBE": -1.2, "PBEsol": -1.07}, "initial-state_part_in_r²SCAN_eV": 0.64, "final-state_part_in_r²SCAN_eV": -1.72}], "in_r²SCAN": {"bader_charge_without_and_with_the_hole_e": [0.02, -1.13], "species'_gain_of_bader_electrons_with_the_hole": 0.51, "range_of_the_like_atoms'_initial-state_shifts_from_this_one_eV": [-0.08, 0.19], "correction_for_the_hole's_images_already_included_eV": -0.03}}, {"line": "Ta 4f7/2", "atom": "Ta8", "which_is": "surface Ta bonded to 5 N, and to N of the species", "atoms_like_it_with_itself": 2, "bond_lengths_ang": {"N": [2.21, 2.23, 2.25, 2.31, 2.48], "species N": [1.99]}, "height_over_the_clean_face's_outermost_heavy_atom_ang": -0.3, "binding_energy_eV": {"r²SCAN": 24.15, "RPBE": 23.96, "PBEsol": 23.9}, "shifts": [{"from": "the substrate's own line", "eV": {"r²SCAN": 0.13, "RPBE": 0.04, "PBEsol": 0.0}, "initial-state_part_in_r²SCAN_eV": -0.29, "final-state_part_in_r²SCAN_eV": 0.42}], "in_r²SCAN": {"bader_charge_without_and_with_the_hole_e": [2.02, 1.59], "range_of_the_like_atoms'_initial-state_shifts_from_this_one_eV": [0.0, 0.2], "correction_for_the_hole's_images_already_included_eV": 0.0}}, {"line": "Ta 4f7/2", "atom": "Ta9", "which_is": "surface Ta bonded to 5 N, and to N of the species", "atoms_like_it_with_itself": 1, "bond_lengths_ang": {"N": [2.08, 2.18, 2.23, 2.23, 2.45], "species N": [1.93]}, "height_over_the_clean_face's_outermost_heavy_atom_ang": -0.3, "binding_energy_eV": {"r²SCAN": 24.66, "RPBE": 24.4, "PBEsol": 24.32}, "shifts": [{"from": "the substrate's own line", "eV": {"r²SCAN": 0.64, "RPBE": 0.48, "PBEsol": 0.43}, "initial-state_part_in_r²SCAN_eV": 0.35, "final-state_part_in_r²SCAN_eV": 0.29}], "in_r²SCAN": {"bader_charge_without_and_with_the_hole_e": [2.31, 1.86], "correction_for_the_hole's_images_already_included_eV": 0.0}}, {"line": "N 1s", "atom": "N10", "which_is": "surface N bonded to 5 Ta, and to W of the species", "atoms_like_it_with_itself": 1, "bond_lengths_ang": {"Ta": [2.08, 2.15, 2.23, 2.25, 2.27], "species W": [2.22]}, "height_over_the_clean_face's_outermost_heavy_atom_ang": -0.5, "binding_energy_eV": {"r²SCAN": 398.33, "RPBE": 398.37, "PBEsol": 398.55}, "shifts": [{"from": "the substrate's own line", "eV": {"r²SCAN": -0.09, "RPBE": -0.08, "PBEsol": -0.09}, "initial-state_part_in_r²SCAN_eV": -0.23, "final-state_part_in_r²SCAN_eV": 0.14}], "in_r²SCAN": {"bader_charge_without_and_with_the_hole_e": [-1.77, -1.47], "correction_for_the_hole's_images_already_included_eV": 0.0}}], "agreement_of_the_functionals": {"shifts_whose_sign_they_agree_on": 11, "shifts_whose_sign_they_disagree_on": 0, "other_shifts_within_0.1_eV_of_zero_in_one_or_more": 2, "their_mean_span": "0.15 eV, or 16% of the shifts' mean size"}, "clean_face's_top_atoms'_binding_energies_in_r²SCAN_eV": ["N bonded to 5 Ta, 0.0 Å deep: 397.65", "Ta bonded to 5 N, 0.7 Å deep: 23.85", "N bonded to 5 Ta, 0.6 Å deep: 397.33"], "structure": {"about": "In Å, with z along the outward normal. The atoms with lines are numbered, and the rest of the species and the slab's nearest atoms follow.", "cell_ang": [[12.409, 0.0, 0.0], [0.0, 12.409, 0.0], [0.0, 0.0, 21.0]], "atoms": ["W1 0.00 0.00 0.00", "N2 -1.74 1.85 -0.04", "C3 -1.34 3.14 0.53", "N4 -1.69 -1.22 -0.03", "N5 0.87 1.09 1.41", "C6 2.23 -2.11 1.09", "C7 -3.76 -2.06 1.04", "Ta8 1.28 -1.33 -1.89", "Ta9 -1.81 -1.39 -1.96", "N10 -0.41 0.13 -2.17", "C -1.88 -1.25 2.44", "C -2.24 -1.95 1.13", "C -1.66 -3.37 1.12", "H -2.41 -0.30 2.52", "H -0.81 -1.05 2.50", "H -2.16 -1.87 3.29", "H -4.05 -2.59 0.12", "H -4.15 -2.63 1.89", "H -4.24 -1.08 1.04", "H -0.57 -3.33 1.03", "H -2.05 -3.93 0.27", "H -1.92 -3.92 2.03", "C 2.17 -3.63 0.89", "C 1.81 -1.82 2.53", "C 3.70 -1.69 0.90", "N 1.39 -1.41 0.09", "H 1.16 -4.02 0.98", "H 2.56 -3.90 -0.10", "H 2.79 -4.14 1.63", "H 1.78 -0.76 2.74", "H 0.82 -2.24 2.72", "H 2.51 -2.30 3.22", "H 4.08 -2.10 -0.05", "H 4.33 -2.13 1.68", "H 3.83 -0.61 0.91", "C -3.04 1.54 0.55", "H -1.56 3.18 1.60", "H -0.29 3.34 0.37", "H -1.93 3.97 0.08", "H -2.99 1.53 1.64", "H -3.39 0.57 0.21", "H -3.79 2.30 0.27", "C 0.21 1.59 2.60", "C 2.26 1.49 1.40", "H -0.86 1.40 2.57", "H 0.38 2.67 2.73", "H 0.62 1.09 3.49", "H 2.77 1.11 0.51", "H 2.80 1.13 2.29", "H 2.35 2.58 1.39", "Ta 1.20 1.55 -2.25", "Ta -1.80 1.86 -2.23", "N -3.31 -2.94 -2.25", "N 2.89 0.15 -2.20", "N -3.39 0.16 -2.20", "N -0.23 -2.95 -2.16", "Ta -0.06 0.17 -4.42", "N 2.90 -2.94 -2.25", "N -0.15 3.29 -2.03", "N -1.75 -1.23 -4.40", "Ta 4.51 -1.34 -2.36", "N 1.31 -1.55 -4.36", "Ta -1.66 -7.50 -2.31", "N -3.37 3.31 -2.19", "Ta 1.21 -4.61 -2.34", "Ta -1.67 -4.62 -2.35", "N -6.40 -2.95 -2.00", "Ta -5.06 -1.27 -2.32", "N 2.87 -6.04 -2.13", "Ta -5.06 1.62 -2.32", "N -1.79 1.55 -4.48", "Ta -7.85 -4.57 -2.34", "Ta -3.14 -2.92 -4.42", "Ta 2.64 0.17 -4.41"]}, "run_times": ["the ground state of a slab in VASP, in PBEsol and then RPBE and then r²SCAN (143 atoms): 3,864 s on 16 vCPUs (Intel Xeon).", "a core hole of a slab in VASP, in PBEsol and then RPBE and then r²SCAN, 10 runs (143 atoms): 2,330 to 5,268 s each on 16 vCPUs (AMD EPYC, Intel Xeon)."]}